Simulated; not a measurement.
{"formula": "Mg2(PO4)(OH)·3H2O", "space_group": "P2_1/c", "property": "orbital make-up of the electronic states", "method": {"name": "r²SCAN, with Löwdin's projections of the states", "program": "our DFT code", "known_error": "In our tests on 61 crystals, our DFT code and VASP agreed within 0.05 eV on a centre and 1 point on a share nine times in ten, but another choice of orbitals often changes a share by 10 to 60% of itself, and typically moves a centre by 0.1 eV, or by 0.3 for an early metal's d and 0.7 for a metal's p."}, "notes": ["Our DFT code projects the states on free atoms' orbitals, made orthogonal by Löwdin's method, and our own script averages over energy, so counts and shares are approximate.", "A shell's centre is the mean energy of the middle 80% of its filled states, over all its element's atoms, and its marks are the means around their 10% and 90% points. Its count includes its share of the bonds, so a formally empty shell has one too.", "What a shell has below the lowest energy that is counted, as in the 2s bands of N, O and F, is left out, so its count can be short.", "Energies are from the valence-band top, and states are counted down to −12 eV. A shell may have gaps between its marks, so its centre is a mean and needn't be a level. Weight in a distant band can pull a mark far out, and the centre too.", "The shares of the highest filled and the lowest empty state are means over any states that are degenerate with them. Those within 0.3 eV can differ, since a flatter band nearby can outweigh that state.", "The remaining notes are on the crystal's structure and ground state.", "The gap in r²SCAN is typically 20 to 30% too narrow, by our tests."], "caution": "Some of these results are doubtful; see the notes after them.", "values": {"filled_shells": {"H 1s": {"electrons_per_atom": 0.3, "centre_eV": -6.47, "lower_mark_eV": -7.8, "upper_mark_eV": -3.8}, "P 3p": {"electrons_per_atom": 1.0, "centre_eV": -4.49, "lower_mark_eV": -5.6, "upper_mark_eV": -2.5}, "O 2p": {"electrons_per_atom": 5.1, "centre_eV": -2.79, "lower_mark_eV": -6.6, "upper_mark_eV": -0.4}}, "shares_within_0.3_eV_of_the_valence_band_top_percent": {"O 2p": 98, "the rest": 1}, "shares_within_0.3_eV_of_the_conduction_band_bottom_percent": {"H 1s": 34, "O 2p": 3, "the rest": 63}, "shares_of_the_highest_filled_state_percent": {"O 2p": 99, "the rest": 1}, "shares_of_the_lowest_empty_state_percent": {"H 1s": 33, "O 2p": 2, "the rest": 65}}, "structure": {"cell": {"a": 4.704, "b": 12.91, "c": 10.42, "beta": 104.59}, "sites": [["Mg", "4e", 0.051, 0.0103, 0.1552], ["Mg", "4e", 0.0609, 0.7111, 0.5013], ["H", "4e", -0.0107, 0.1811, 0.7574], ["H", "4e", 0.0491, 0.1117, 0.4143], ["H", "4e", 0.3146, 0.1813, 0.84], ["H", "4e", 0.3436, 0.1708, 0.4537], ["H", "4e", 0.3849, 0.6059, 0.8526], ["H", "4e", 0.4337, 0.5653, 0.5251], ["H", "4e", 0.4432, 0.0083, 0.6796], ["P", "4e", 0.4011, 0.6776, 0.2765], ["O", "4e", 0.1226, 0.1469, 0.8357], ["O", "4e", 0.1692, 0.1552, 0.4851], ["O", "4e", 0.2089, 0.5797, 0.2389], ["O", "4e", 0.2259, 0.5639, 0.5166], ["O", "4e", 0.2603, 0.7461, 0.8572], ["O", "4e", 0.2898, 0.1465, 0.142], ["O", "4e", 0.3619, 0.5346, 0.8212], ["O", "4e", 0.4162, 0.7326, 0.1464]], "relaxed_in": "r²SCAN", "starting_structure": "a measured one from the Crystallography Open Database"}, "ground_state": {"method": "r²SCAN", "program": "our DFT code", "energy_above_hull_meV_per_atom": 0, "magnetic_order": "none"}, "notes_on_the_results": {"notes": ["The rest of the states lies in shells that aren't named, such as most elements' outer s, or in no orbital, as between the atoms. At the conduction-band bottom it is so large that the named shells are a poor description. Most metals' empty p shells aren't projected on, so their neighbours' counts and shares take in part of that weight."]}, "run_times": {"this_property": ["Our DFT code, r²SCAN single point with density of states (72 atoms, 54 k-points, 360-point k-mesh for the density of states): 2.5 min on 16 vCPUs (AMD EPYC)."]}}